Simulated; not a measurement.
{"film": "amorphous Ga–Sn oxide (Ga:Sn = 1:1)", "defect": "one H in an oxygen vacancy", "series": "Single H atoms in oxygen vacancies in amorphous Ga–Sn oxide (Ga:Sn = 1:1), from site to site", "method": "Plane-wave PAW DFT in our DFT code, at the one k-point (¼, ¼, ¼) and at the film's own fixed lattice. r²SCAN found the structures, with the middle of a smooth cutoff at 330 eV in the searches and then at 540 eV. HSE06, DD-PBE0 and HISS are single points at those structures, at 510 eV. DD-PBE0 has 1/ε∞ = 0.279 of exact exchange, by the film's calculated ε∞, and HISS is a double range-separated hybrid. An even number of electrons was relaxed without spin, and then tested for a lower magnetic state in r²SCAN, but in the hybrids only at saddles with a narrow gap. \"HSE06, relaxed\" is no single point, but has each structure converged again in HSE06. At each charge DFT relaxed starting structures about the site, and for a full shell that stayed there a learned potential proposed more. The lowest form at the site was taken, which needn't be the lowest in the cell. Where hops were searched, it then settled, step by step, into any lower minimum that it reaches with its electrons kept, either over less than 0.2 eV or, if that minimum is no hop away, by a way no higher than its lowest hop. Values are for the settled form unless they say otherwise. Only forms with the H on metal were searched, and a hydroxyl beside trapped electrons may lie lower, as one did by 1.1 eV in r²SCAN in a cell of amorphous SnO₂. Further electrons count as the defect's if a metal within 4.2 Å of the H has a good share of them, so their trap may be a new bond beside it. Some starts at −1 moved metals, an O or the H by 1 to 3 Å to make room for one, and how fast such a form arises is unknown. The learned potential followed up only the first round of those starts, and only where that gave a new or lower form. A formation energy has the Fermi level at the conduction edge, counts O from ½O₂ and H from ½H₂ at rest, and has Kumagai and Oba's correction for a charge's images. A level (q/q′) is the Fermi level at which those charges tie. Levels are counted from the same method's conduction edge in the perfect cell, with its atoms at rest, so a negative one is in the gap and a positive one in the band. That edge is at Γ, from a 2×2×2 mesh. Electrons that spread over more than a quarter of the atoms are the band's, and give no value. Atoms' shares and charges, lengths and harmonic wavenumbers are r²SCAN's. A free energy adds the ideal gas and three modes for each atom that comes or goes, and no other change in the film's vibrations or edges. To see whether the glass itself had relaxed, each full shell's form was undone, with any missing O put back in the best of up to 25 holes. A form one hop away wasn't, and may include such a gain. It's the end of one of the lowest few hops, and others may end lower. A metal counts as bonded to O and to H within 2.35 and 2.2 Å for Ga and 2.6 and 2.35 Å for Sn. A bond to O is broken or made if it passes that by 0.15 Å on both sides. Coordinates are in Å from the O, the vacant site, the H or the middle of two H.", "film's_making": "The film is modelled by 6 cubic and periodic cells of 154 atoms, with no surface and no hydrogen of their own. They're fully oxidised (Ga at +3, Sn at +4), so no cation dopes them, and they have no carriers. A learned potential cooled each from a melt, at 30 K/ps from 1,900 to 700 K, at no pressure. Its cations began mixed at random, and cells so small can't show whether they would separate. r²SCAN relaxed the cells to zero pressure, though a cube keeps a shear stress, mostly of 1 to 2 GPa, and aged them: it put a vacancy (neutral, and +2) or a proton at each O, or a hydride beside each metal atom, relaxed, undid that and relaxed again, and kept forms that were over 0.04 eV lower with no O–O or metal–metal bond. A wider search can still find lower ones. A sputtered or ALD film isn't made so, and its structure may differ.", "known_errors": "A random sample of defects was repeated, across some tens of amorphous oxides of In or Sn with various other cations. At the same structures, 34 r²SCAN levels differed in VASP by 0.03 eV, and 70 formation energies by 0.05 (root mean squares; 2 and 4% of the gap). From each method's conduction edge, 136 levels lay on average 0.53 eV higher in r²SCAN than in the RPA with G₀W₀'s edge, and 0.38 higher in HSE06 (20 and 14% of G₀W₀'s gap). DD-PBE0's and HISS's differed from the RPA's by 2 and 4% of it (root mean squares), though their gaps are 19 and 23% wider. None of those was a one-electron level, or that of a hydroxyl's own search. The following tests are of the same methods in amorphous In–Ga–Zn oxides, and not in this film. At 34 sites r²SCAN's search was repeated with twice the effort and another seed. Of their 60 forms, 49 kept their energy within 0.05 eV. Seven came out lower, by up to 0.4 eV (about 30% of r²SCAN's gap), and four higher, by up to 0.75. Forms in five compositions were relaxed again in cells eight times as large, in r²SCAN at the lower cutoff and with no new search. Some bare vacancies then gave their electrons to the band, and fell by 0.4 to 1.5 eV (30% of r²SCAN's gap or more), so the small cell can hold forms that a film wouldn't. They were all three neutral ones whose filled level lay within 0.3 eV of the conduction edge, three of 13 from there to 0.7, and seven of nine at +1 within 0.6, but none of 13 deeper forms. With electrons kept at the defect, 39 levels moved by 0.05 eV (root mean square; 4% of that gap), and 81 formation energies by 0.06, but 20 others, in which more than five atoms move over 0.5 Å, by 0.18 (15%). Those tests were made before starts that rearrange the film were added at −1. With about twice the starts, that form's energy then stayed within 0.05 eV at 11 of 16 sites, fell at two, by up to 0.7 eV (about half of r²SCAN's gap), and rose at three, by up to 0.5. In cells eight times as large, 20 forms with two electrons trapped beside one H were relaxed again too. Five of the nine whose filled level lay over r²SCAN's conduction edge or within 0.3 eV of it gave them to the band, but none of 11 deeper ones. With their electrons kept, their levels moved by 0.05 eV (root mean square; 3% of r²SCAN's gap).", "lab_check": "Nothing that this method gives for defects in this film has been checked against measurements. Against six measured amorphous oxides with Sn or Mg, HSE06's gaps were on average 31% too narrow, and HISS's and DD-PBE0's 12 and 15% off (root mean squares). What follows is of the same method in oxides of In, Ga and Zn alone. We found no measured thermodynamic level or formation energy of this defect in an amorphous film, so those and their trends with composition are unchecked. In crystalline ZnO, r²SCAN makes H on an O site a shallow donor, as is observed. Five of hydrogen's harmonic wavenumbers in crystalline ZnO and In₂O₃ were 5.3% from measured ones in r²SCAN (root mean square, with the stretches' anharmonicity taken out), which just misses our bar of 5%. This defect's two were 8% low and 5% high. HSE06's gap of amorphous InGaZnO₄ is 21% under measured ones, and DD-PBE0's and HISS's are 8 to 9% over.", "cell": {"atoms": "Ga28 Sn28 O98", "side_Å": 12.47, "film's_density_g/cm³": 5.95}, "site": "cell 3, site 57 (Ga2Sn), an O that was chosen at random, apart from its cell's others", "that_O_in_the_perfect_film": {"its_metals_(and_how_many_O_each_has)": "Ga at 1.87 Å (5 O), Ga at 1.89 Å (5 O), Sn at 2.04 Å (5 O)", "Bader_charge_e": -1.31, "electron's_potential_energy_over_the_mean_at_O_eV": 0.7, "atoms_within_3.5_Å_xyz": "O 0.00 0.00 0.00; Ga -0.54 -1.64 0.71; Ga 1.05 1.54 -0.29; Sn -0.77 -0.30 -1.87; O 0.60 1.11 -2.18; O -0.67 -2.30 -1.06; O -0.32 2.80 0.11; O 0.98 -2.21 1.55; O -2.24 -1.30 1.26; O -2.59 0.07 -1.33; O 2.43 1.32 0.95; O -1.35 1.13 2.40; O 2.33 -1.77 -1.09"}, "cell's_gap_eV": {"r²SCAN": 1.61, "HSE06": 2.68, "DD-PBE0": 3.67, "HISS": 3.67, "HSE06, relaxed": 2.75}, "calculated_static_permittivity_in_the_correction": 12.2, "charges": [{"charge": "+1", "starting_structures": "28", "hydrogen_is": "H on metal", "hydrogen": [{"nearest_O_Å": 2.481, "its_metals": "Ga at 1.61 Å (3 O), Ga at 1.82 Å (4 O)", "Bader_charge_e": -0.46}], "from_the_chosen_site_Å": 0.36, "film's_change": {"furthest_move": "Sn by 0.54 Å", "move_over_0.5_Å": "1 Sn", "bonds_broken": "1 Ga–O", "bonds_made": "1 Ga–O and 1 Sn–O"}, "atoms_within_3.5_Å_xyz": "H 0.00 0.00 0.00; Ga -0.55 -1.50 0.20; Ga 0.99 1.42 -0.54; O 0.57 0.79 -2.28; O -0.40 2.60 -0.15; O -1.37 0.91 2.07; O 2.36 1.07 0.64; O 0.83 -2.31 1.12; O -0.66 -2.28 -1.50; O -2.19 -1.47 0.97; Sn -0.97 -0.36 -2.67; O -2.48 -0.09 -1.50; O 0.76 -0.21 3.24; O 2.33 -1.94 -1.38; Ga -1.73 2.60 1.27", "H's_wavenumbers_cm⁻¹": [1866, 754, 699], "formation_energy_eV": {"r²SCAN": 2.84, "HSE06": 2.91, "DD-PBE0": 3.39, "HISS": 3.63, "HSE06, relaxed": 2.96}, "of_which_the_images'_correction_in_r²SCAN_eV": 0.1, "a_lower_form_one_hop_away": {"hop": "from H on metal to a hydroxyl", "barrier_in_r²SCAN_eV": 1.04, "formation_energy_eV": {"r²SCAN": 2.76, "HSE06": 2.64, "DD-PBE0": 3.09, "HISS": 3.27, "HSE06, relaxed": 2.68}}, "to_add_for_a_free_energy_eV": {"for its O, against 0.2 bar of O₂": {"100 °C": -0.4}, "for its H, against 0.05 bar of H₂": {"100 °C": 0.32, "250 °C": 0.44}, "note": "Those two gases can't be in equilibrium together. In H₂, water sets a far lower potential for O, which wasn't calculated."}}, {"charge": "0", "starting_structures": "11, of which 6 gave electrons to the conduction band", "hydrogen_is": "H on metal", "hydrogen": [{"nearest_O_Å": 2.514, "its_metals": "Ga at 1.64 Å (3 O), Ga at 1.81 Å (4 O)", "Bader_charge_e": -0.47}], "trapped_electrons": {"of_the_highest_filled_level": "Sn with 5 O has 32% (and gains 0.60 e)"}, "from_the_chosen_site_Å": 0.37, "film's_change": {"furthest_move": "O by 1.06 Å", "move_over_0.5_Å": "2 O, 1 Ga and 1 Sn", "bonds_broken": "1 Ga–O", "bonds_made": "3 Ga–O and 1 Sn–O"}, "trapped_electrons'_Kohn–Sham_level_eV": {"r²SCAN": -0.71, "HSE06": -1.37, "DD-PBE0": -2.28, "HISS": -2.05}, "formation_energy_eV": {"r²SCAN": 4.32, "HSE06": 4.35, "DD-PBE0": 4.45, "HISS": 4.92}}, {"charge": "−1", "starting_structures": "63, of which 29 gave electrons to the conduction band, 6 trapped their charge elsewhere in the film and 1 went to another place or bonding", "hydrogen_is": "H on metal", "hydrogen": [{"nearest_O_Å": 2.576, "its_metals": "Ga at 1.64 Å (3 O), Ga at 1.80 Å (4 O)", "Bader_charge_e": -0.47}], "trapped_electrons": {"of_the_highest_filled_level": "Sn with 3 O has 35% (and gains 1.04 e)"}, "from_the_chosen_site_Å": 0.41, "film's_change": {"furthest_move": "O by 1.33 Å", "move_over_0.5_Å": "2 O, 1 Ga and 1 Sn", "bonds_broken": "1 Ga–O and 2 Sn–O", "bonds_made": "2 Ga–O and 1 Sn–O"}, "atoms_within_3.5_Å_xyz": "H 0.00 0.00 0.00; Ga -0.65 -1.51 0.12; Ga 0.88 1.46 -0.59; O 0.43 0.92 -2.37; O 2.24 1.15 0.64; O 0.67 -2.27 1.18; O -0.57 2.65 -0.20; O -2.31 -1.26 0.83; Sn -1.47 0.07 -2.43; O -1.85 1.02 1.97; O -0.86 -2.46 -1.41; O 0.46 0.00 3.11; O 2.17 -1.97 -1.30", "H's_wavenumbers_cm⁻¹": [1731, 787, 692], "trapped_electrons'_Kohn–Sham_level_eV": {"r²SCAN": -0.45, "HSE06": -1.09, "DD-PBE0": -1.99, "HISS": -1.68, "HSE06, relaxed": -1.19}, "formation_energy_eV": {"r²SCAN": 4.08, "HSE06": 3.75, "DD-PBE0": 3.39, "HISS": 3.77, "HSE06, relaxed": 3.69}, "of_which_the_images'_correction_in_r²SCAN_eV": 0.08, "to_add_for_a_free_energy_eV": {"for its O, against 0.2 bar of O₂": {"100 °C": -0.4}, "for its H, against 0.05 bar of H₂": {"100 °C": 0.31}, "note": "Those two gases can't be in equilibrium together. In H₂, water sets a far lower potential for O, which wasn't calculated."}}], "level_(+1/−1)_from_the_conduction_edge_eV": {"r²SCAN": 0.62, "HSE06": 0.42, "DD-PBE0": 0.0, "HISS": 0.07, "HSE06, relaxed": 0.36}, "that_level_with_the_lower_forms_one_hop_away_eV": {"r²SCAN": 0.66, "HSE06": 0.55, "DD-PBE0": 0.15, "HISS": 0.25, "HSE06, relaxed": 0.51}, "stable_charge_at_the_conduction_edge,_before_any_hop": {"r²SCAN": "+1", "HSE06": "+1", "DD-PBE0": "−1", "HISS": "+1", "HSE06, relaxed": "+1"}, "those_methods_agree_on_it": false, "formation_energy_of_this_site's_vacancy_with_no_H,_before_any_settling_elsewhere,_by_charge_eV": {"+2": {"r²SCAN": 2.71, "HSE06": 2.86, "DD-PBE0": 3.76, "HISS": 3.98, "HSE06, relaxed": 2.96}, "0": {"r²SCAN": 3.64, "HSE06": 3.49, "DD-PBE0": 3.56, "HISS": 3.93, "HSE06, relaxed": 3.49}}, "energy_of_filling_it_from_H₂,_for_each_H,_with_electrons_at_the_conduction_edge_eV": {"from charge 0 to +1": {"r²SCAN": -0.8, "HSE06": -0.58, "DD-PBE0": -0.17, "HISS": -0.3, "HSE06, relaxed": -0.53}, "from charge +2 to +1": {"r²SCAN": 0.13, "HSE06": 0.05, "DD-PBE0": -0.37, "HISS": -0.35, "HSE06, relaxed": 0.0}}, "notes": ["At charge 0, in relaxed HSE06, the electrons lie in the conduction band, so there is no value.", "At charge 0, the program warns of gap_may_close in relaxed HSE06.", "At charge 0, relaxing in HSE06 led to another structure, with a move of 1.1 Å, so that has no value.", "In DD-PBE0, the other charge is the stable one after that hop."], "note_on_the_runs": "A run of rough relaxations has up to four, with the time of all and the steps of the longest.", "run_times": ["rough r²SCAN relaxations of a search, in our DFT code, 45 runs (154 atoms): 70 to 2,524 s each on 4 vCPUs (AMD EPYC, Intel Xeon).", "relaxations with a learned potential, and not DFT, 2 runs (154 atoms): 5 s each on one shared H100.", "r²SCAN relaxation and single point, in our DFT code, 4 runs (154 atoms): 178 to 475 s each on 8 vCPUs (AMD EPYC, Intel Xeon).", "single points in HSE06, DD-PBE0, HISS, with the search for lower states, in our DFT code, 2 runs (154 atoms): 35 to 169 s each on one H100.", "HSE06 relaxation and single point, in our DFT code, 2 runs (154 atoms): 24 to 50 s each on one H100.", "r²SCAN force constants by finite differences, in our DFT code, 3 runs (154 atoms): 154 to 236 s each on 8 vCPUs (AMD EPYC, Intel Xeon).", "single points in HSE06, DD-PBE0, HISS, with the search for lower states, in our DFT code, 2 runs (154 atoms): 598 to 1,341 s each on 16 vCPUs (AMD EPYC, Intel Xeon).", "HSE06 relaxation and single point, in our DFT code, 2 runs (154 atoms): 311 to 979 s each on 16 vCPUs (AMD EPYC, Intel Xeon).", "the molecule O₂ in each method, in our DFT code (2 atoms): 69 s on one H200.", "the molecule H₂ in each method, in our DFT code (2 atoms): 52 s on one H200.", "single points in r²SCAN, HSE06, DD-PBE0, HISS, with the search for lower states, in our DFT code (154 atoms): 5,116 s on 32 vCPUs (Intel Xeon).", "single points in HSE06, with the search for lower states, in our DFT code (154 atoms): 36 s on one H100."]}